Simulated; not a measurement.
{"formula": "Sr2AuP", "space_group": "R3m", "property": "spin–orbit splittings at the band edges", "method": {"name": "r²SCAN with spin–orbit coupling", "program": "dft", "known_error": "In our tests on 11 semiconductors with no atom heavier than tellurium, r²SCAN's split-off energies were typically 5% under the measured ones (in Carrier and Wei, arXiv:cond-mat/0403409), while its gaps are usually too narrow, and its spin splittings have had only one test against measurement (Sakano et al., arXiv:1205.3005)."}, "notes": ["The bands, and so the gap, were made self-consistent with spin–orbit coupling, with no atom moved.", "Coordinates of k are in the reciprocal axes of the conventional cell."], "caution": "Some of these results are doubtful; see the notes after them.", "values": {"r²SCAN_gap_without_the_coupling_eV": 0.54, "r²SCAN_gap_with_the_coupling_eV": 0.47, "valence_top_at": "Γ", "conduction_bottom_at": "near k = (0, 0.5, 0.81)", "valence_spin_splitting_meV": 0, "valence_spin_splitting_coefficient_α_eV_Å": "under 0.05", "conduction_spin_splitting_meV": 58, "conduction_spin_splitting_coefficient_α_eV_Å": 0.57}, "structure": {"cell": {"a": 4.412, "c": 22.196}, "sites": [["Sr", "3a", 0, 0, 0], ["Sr", "3a", 0, 0, 0.1923], ["Au", "3a", 0, 0, 0.4302], ["P", "3a", 0, 0, 0.5953]], "relaxed_in": "r²SCAN+rVV10", "starting_structure": "a calculated one from the Alexandria database"}, "ground_state": {"method": "r²SCAN+rVV10", "program": "dft", "energy_above_hull_meV_per_atom": 128, "magnetic_order": "none"}, "notes_on_the_results": {"notes": ["r²SCAN's gap with the coupling, 0.47 eV, is well under HSE06's with spin–orbit coupling, 0.78, which can make the spin splittings many times too large.", "Without the coupling, neither edge is a threefold level that lies clear of the other bands, so no split-off energy is given.", "Spins at the valence edge: the band's two branches lie within 1 meV of each other. Near Γ they have no splitting that is linear in k, or one with a coefficient under 0.05 eV Å. The fit gives about 0.025, which is too small to be resolved here.", "Spins at the conduction edge: the band's two branches lie 58 meV apart. The edge lies 0.053 Å⁻¹ from the zone-boundary point k = (0, 0.5, 1), where time reversal makes them meet, and 16 meV lower than the band there. Near that point they part by 2αk, with a linear coefficient α of 0.57 eV Å along [1 2 −3] and next to nothing across it. The spins keep mostly to one axis, along [1 0 0]. Their component along it makes up 100% of their squared length, with each direction of k weighted by its splitting squared. The points that are equivalent to it, or nearly, have other axes, and over them all the share is 50%. Rashba's pattern makes up 53% of the spins' squared length, with the same weights.", "The remaining notes are on the crystal's structure and ground state.", "Another structure of this formula, one from Alexandria in space group P2_1/m, lies 91 meV per atom below the crystal.", "At its size, the gap in r²SCAN+rVV10 is typically 20 to 40% too narrow, by our tests, and can be under half the real one."]}, "run_times": {"this_property": ["r²SCAN single point, 2 runs (4 atoms): 3 s (75 k-points) and 4 s (338 k-points) on 4 vCPUs (AMD EPYC).", "r²SCAN single point with band energies, 2 runs (4 atoms, 196 k-points): 3 s (bands at 8 k-points) and 6 s (bands at 99 k-points) on 4 vCPUs (AMD EPYC).", "r²SCAN+SOC single point with band energies (4 atoms, 108 k-points, with a search for the band edges over many further k-points): 8 s on 16 vCPUs (Intel Xeon).", "Together these used 3.2 vCPU-minutes."]}}